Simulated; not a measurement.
{"formula": "LaMnCoGe2", "space_group": "I-4m2", "property": "magnetic moments under pressure", "method": {"name": "r²SCAN, from cells of slightly less and more volume with the shape and atoms relaxed, at 0 K", "program": "dft", "known_error": "In our tests of r²SCAN on three strongly magnetic metals, the net moment's fall with pressure was within 12% of the measured one in two of them, but three times too small in YFe₂, and in 29 crystals whose d ln m/d ln V was 1 or more, another meta-GGA found no magnetic order in half, and typically differed by a factor of two in the rest."}, "notes": ["The remaining notes are on the crystal's structure and ground state.", "r²SCAN puts the magnetic metals Cr, Fe and Co too low in energy beside many of their compounds, so one that has been made can seem unstable, most of all where that element is among its competing phases.", "r²SCAN can give a metal moments that are too large, or that the real one lacks, and can choose the wrong order."], "values": {"log_moment_slope_with_log_volume": 0.89, "hydrostatic_bulk_modulus_GPa": 91.0}, "structure": {"cell": {"a": 4.168, "c": 10.612}, "sites": [["La", "2a", 0, 0, 0], ["Mn", "2c", 0, 0.5, 0.25], ["Co", "2d", 0, 0.5, 0.75], ["Ge", "4e", 0, 0, 0.3745]], "relaxed_in": "r²SCAN", "starting_structure": "a calculated one from the Open Quantum Materials Database"}, "ground_state": {"method": "r²SCAN", "program": "dft", "energy_above_hull_meV_per_atom": 15, "magnetic_order": "antiferromagnetic"}, "notes_on_the_results": {"notes": ["With 2% less and more volume (steps of 0.02 in ln V), and the shape and atoms relaxed, in the same magnetic order, the pressure changes by +1.90 and −1.74 GPa, which is a bulk modulus of 91.0 GPa. Each 1% of volume changes a by 0.33% and c by 0.34%.", "The integral of the spin density's size, which is 1.18 μB per atom, changes by −1.84% when squeezed and by +1.74% when stretched, so d ln m/d ln V is 0.89."]}, "run_times": {"this_property": ["r²SCAN relaxation in a fixed cell, 5 runs (10 atoms, 486 k-points, spin-polarised): from 17 s (1 step) to 26 s (3 steps) on 16 vCPUs, summing to 1.7 min."]}}